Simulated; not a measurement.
{"formula": "Mg2CdZnS4", "space_group": "I-42m", "property": "doping limits", "method": {"name": "r²SCAN supercells of the charged native defects, at one k-point, corrected for their size, and set against HSE06's band edges", "program": "VASP 6.6.1, with our DFT code for the band edges and the permittivity, and pydefect 0.10.1 for the correction", "known_error": "Where two crystals' limits differed by 0.75 eV or more, the one with the lower value had reached the higher measured carrier density in 26 of 26 p-type pairs, mostly against three oxides, and 36 of 47 n-type ones, and in wide gaps the limits can be too hopeful by 0.7 eV or more."}, "notes": ["A limit is the Fermi level at which the first of these native defects costs nothing, and says nothing of whether a dopant dissolves or is shallow.", "The remaining notes are on the crystal's structure and ground state.", "The gap in r²SCAN is typically 20 to 30% too narrow, by our tests."], "structure": {"cell": {"a": 5.669, "c": 11.184}, "sites": [["Mg", "4d", 0, 0.5, 0.25], ["Cd", "2a", 0, 0, 0], ["Zn", "2b", 0, 0, 0.5], ["S", "8i", 0.2348, 0.2348, 0.3748]], "relaxed_in": "r²SCAN", "starting_structure": "a calculated one from the Alexandria database"}, "values": {"host_band_gap_eV": 3.46, "p_type_limit_above_valence_band_eV": 0.24, "n_type_limit_below_conduction_band_eV": -0.18, "growth_for_these_limits": "the best for each doping"}, "ground_state": {"method": "r²SCAN", "program": "our DFT code", "energy_above_hull_meV_per_atom": 22, "magnetic_order": "none"}, "notes_on_the_results": {"notes": ["The limits are from vacancies of Mg, Cd, Zn and S; interstitial Mg, Cd, Zn and S; the antisites S on Mg, S on Cd, S on Zn, Mg on S, Cd on S and Zn on S. Net charges are in brackets, with any spin. With its electrons paired, each is taken at its usual charges, or, if it has none, at growing charges of both signs, up to one that is too great for it, and beyond 4 only as far as its ions' full charges lead. Unpaired electrons are tried where one of those states has a level for them. A listed state needn't be the defect's stable one anywhere in the gap, and at a high charge may include carriers that the host traps beside it. The supercell has 48 atoms, and its images lie 10.6 Å apart. There, at one mean-value k-point, away from Γ, VASP relaxed 83 defect structures with PBEsol, and then, with r²SCAN, each defect's best at each charge that it held. A relaxation stops, often at its first step in the second functional, once it is predicted to gain under 4 meV more in the first or 8 meV in the second, and that gain is counted. One that runs out of steps may have up to 50 meV left. The size correction (after Kumagai and Oba) uses a static permittivity of 7.4 to 7.5 by axis.", "Aligned by the mean electrostatic potential, HSE06's valence-band top lies 0.44 eV below r²SCAN's, and its conduction-band bottom 0.12 eV above r²SCAN's, whose gap is 2.90 eV with the supercell's settings. The chemical potentials are bounded by the crystal's competing phases, calculated in our DFT code with r²SCAN at 0 K. Any lower form of its own formula is ignored. These energies put the crystal 22 meV per atom above its competing phases of other formulas, which is within the functional's error, so it is taken as level with them, which narrows the chemical potentials' range or fixes them.", "p-type limit: 0.24 eV, counted from the valence-band top into the gap. With the Fermi level there, interstitial Zn (2+) costs nothing. This is with chemical potentials, counted from the elements at 0 K, of −3.35 eV for Mg, −1.62 eV for Cd, −1.96 eV for Zn and 0.00 eV for S, in equilibrium with elemental S, solid CdS from the Materials Project, solid MgS from the Materials Project and solid ZnS from the Materials Project.", "In that growth, with the Fermi level at the valence-band top, the formation energies, in the order in which the donors would pin it, are −0.49 eV for interstitial Zn (2+), −0.46 eV for interstitial Mg (2+), 0.08 eV for interstitial Cd (2+), 0.30 eV for the S vacancy (2+), 0.78 eV for S on Mg (3+, spin 1/2), 0.63 eV for S on Mg (2+), 1.20 eV for S on Cd (3+, spin 1/2), 1.69 eV for S on Mg (4+), 0.86 eV for S on Cd (2+), 1.48 eV for S on Zn (3+, spin 1/2), 1.00 eV for S on Zn (2+), 2.03 eV for Zn on S (4+), 2.05 eV for Mg on S (4+), 2.22 eV for S on Zn (4+), 2.27 eV for S on Cd (4+), 2.33 eV for Cd on S (4+), 2.28 eV for Cd on S (3+, spin 1/2), 2.53 eV for Zn on S (3+, spin 1/2), 2.66 eV for Mg on S (3+, spin 1/2), 2.27 eV for Cd on S (2+), 1.25 eV for S on Mg (+, spin 1/2), 1.34 eV for S on Cd (+, spin 1/2), 1.35 eV for S on Zn (+, spin 1/2), 2.92 eV for Zn on S (2+), 3.28 eV for Mg on S (2+), 2.26 eV for the S vacancy (+, spin 1/2), 2.32 eV for interstitial Zn (+, spin 1/2), 2.66 eV for interstitial Cd (+, spin 1/2), 2.95 eV for interstitial Mg (+, spin 1/2), 4.43 eV for Cd on S (+, spin 1/2), 5.18 eV for Zn on S (+, spin 1/2) and 5.76 eV for Mg on S (+, spin 1/2). Where a defect costs more at a greater charge, by these energies it never takes that charge with the Fermi level in the gap. Interstitial Zn (2+) has 4 S at 2.35 Å.", "n-type limit: −0.18 eV, counted from the conduction-band bottom into the gap, and so inside the band. Only with the Fermi level there would the Mg vacancy (2−) cost nothing. In a gap this wide, the error in that edge leaves it open whether n-type doping is hindered. This is with chemical potentials, counted from the elements at 0 K, of −1.73 eV for Mg, 0.00 eV for Cd, −0.34 eV for Zn and −1.62 eV for S, in equilibrium with elemental Cd, solid CdS from the Materials Project, solid MgS from the Materials Project and solid ZnS from the Materials Project.", "In that growth, with the Fermi level at the conduction-band bottom, the formation energies, in the order in which the acceptors would pin it, are 0.36 eV for the Mg vacancy (2−), 0.41 eV for the Cd vacancy (2−), 0.47 eV for the Zn vacancy (2−), 2.69 eV for the S vacancy (2−), 2.71 eV for interstitial S (2−), 5.78 eV for Zn on S (4−), 5.84 eV for Cd on S (4−), 4.68 eV for Cd on S (3−, spin 1/2), 4.86 eV for Zn on S (3−, spin 1/2), 3.25 eV for S on Mg (2−), 7.30 eV for Mg on S (4−), 6.44 eV for Mg on S (3−, spin 1/2), 4.41 eV for Cd on S (2−), 4.41 eV for Zn on S (2−), 2.28 eV for the Mg vacancy (−, spin 1/2), 2.33 eV for the Zn vacancy (−, spin 1/2), 2.36 eV for the S vacancy (−, spin 1/2), 2.75 eV for the Cd vacancy (−, spin 1/2), 6.26 eV for Mg on S (2−), 3.31 eV for interstitial S (−, spin 1/2), 3.88 eV for Cd on S (−, spin 1/2), 4.05 eV for Zn on S (−, spin 1/2), 4.11 eV for S on Mg (−, spin 1/2) and 5.57 eV for Mg on S (−, spin 1/2). Where a defect costs more at a greater charge, by these energies it never takes that charge with the Fermi level in the gap. For a lower form of Mg on S (2−) there is only a rough estimate from PBEsol, by which it would pin the Fermi level later. Around the Mg vacancy (2−), its 4 nearest S (at first 2.45 Å away) move about 0.05 Å inwards.", "HSE06 often falls short in a gap this wide. DD-RSH-CAM, a hybrid whose exact exchange follows the crystal's screening in r²SCAN, puts the band edges 4.3 eV apart, by our DFT code and without spin–orbit coupling. With its edges in place of HSE06's, the same defects would give a p-type limit of 0.78 eV and an n-type limit of 0.13 eV. In our tests on four oxides and nitrides, published n-type limits lay within about 0.2 eV of DD-RSH-CAM's, and three p-type ones between the two hybrids'.", "S on Mg (4−) and S on Mg (3−) are left out, since each doesn't hold that charge here, and gives electrons to the conduction band or to distant atoms. Whether a defect holds a charge was tested only in PBEsol or r²SCAN, so a state that is left out might be held with the Fermi level between r²SCAN's band edge and HSE06's. The n-type limit lies beyond r²SCAN's own band edge, so such a state could pin the Fermi level sooner. A hole or an electron in a wide orbital that is made of a band's own states is taken to move with that band's edge from r²SCAN to HSE06. The formation energies above include that change, which is 0.12 eV for interstitial Mg (+, spin 1/2) and 0.44 eV for the Cd vacancy (−, spin 1/2)."]}, "run_times": {"this_property": ["Our DFT code, r²SCAN single point (8 atoms, 75 k-points): 8 s on 4 vCPUs (AMD EPYC).", "Our DFT code, HSE06 single point (8 atoms, 75 k-points): 28 s on 16 vCPUs (AMD EPYC).", "Our DFT code, r²SCAN single point with band energies (8 atoms, 5×5×5 k-mesh, bands at 4 k-points): 10 s on 4 vCPUs (AMD EPYC).", "Our DFT code, r²SCAN DFPT Γ-point phonons, permittivity and Born charges with their ground state (8 atoms, 75 k-points, further k-points of its own for the field's response): 15 s on 16 vCPUs (AMD EPYC).", "pydefect, finite-size charge corrections, 139 runs: 2 to 4 s each on 4 vCPUs, summing to 5.5 min.", "Our DFT code, r²SCAN DFPT permittivity and Born charges with their ground state (8 atoms, 75 k-points, further k-points of its own for the field's response): 24 s on 4 vCPUs (AMD EPYC).", "Our DFT code, RPA@r²SCAN dielectric matrix at one q-point with its ground state (8 atoms, 4 k-points, 750 empty bands, 150 eV screening cutoff): 9 s on 16 vCPUs (AMD EPYC).", "Our DFT code, DD-RSH-CAM single point (8 atoms, 75 k-points): 41 s on 16 vCPUs (Intel Xeon Platinum 8259CL).", "Its runs, timed or not, include those on the perfect crystal, and any on an element, but not those behind its hull of competing phases."]}}